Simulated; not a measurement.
{"property": "binding of a point defect to a dislocation", "host": "SiC", "host_structure": "zinc-blende", "dislocation": "90° Shockley partial", "burgers_vector": "1/6⟨112⟩, 1.78 Å long", "line": "⟨110⟩", "glide_plane": "{111}", "core": "Si core", "form": "glide set, with the double-period reconstruction", "defect": "Si in place of C", "series": ["Substitutes for C, and its vacancy, at the 90° Shockley partial (Si core; double period) in 3C-SiC, by defect", "Si in place of C at the dislocations of 3C-SiC, by dislocation"], "definition": "The defect's energy in the perfect crystal less that at its best place found at the core, each over the same cell without it, so that a positive value means attraction. The defect is defined by the atoms added and removed, and may take any shape. The main value has the Fermi level at the middle of each method's own gap, and on each side the charge that HSE06 makes stable there, among those found. The cores' own bands keep their filling.", "cell": "A periodic cell of 576 atoms, 12.3 Å long along the line, has two straight dislocations of opposite sign, joined by a ribbon of intrinsic stacking fault. Each lies 15 Å from the nearest other, and the cell was strained to cancel its mean stress, except along the line. The two cores are chemically unlike. One dislocation takes the defect.", "method": "Plane-wave PAW DFT in our DFT code, at 0 K, with no vibrations or spin–orbit coupling. Every run has a cutoff of 330 eV (the middle of its fade, and below the program's default for many elements) and Gaussian smearing of 0.01 eV. r²SCAN relaxed the structures, at its own lattice. The values in HSE06 and a dielectric-dependent r²SCAN hybrid (15.3% exact exchange, which is 1/ε∞ in r²SCAN) are single points on those. Each supercell's energy follows our DFT code's search for lower electronic states, magnetic ones included. The reference is a perfect supercell of 576 atoms with the same length along the line. Forces are under 0.02 eV/Å, at the k-point (¼, ¼, ¼). Charged cells have Kumagai and Oba's correction, with r²SCAN's static permittivity (a mean of 9.8), and the two cells are aligned by the potential at the atoms farthest from the cores. A charge counts only where our own test finds its carriers bound to the defect, and not spread through the cell or along a core. A carrier that only a hybrid's own relaxation would trap is missed.", "search": "At the core the learned potential PET-MAD made 66 relaxations, from unlike sites and from random leaps. At each charge of the main search another learned potential relaxed 46 starts. DFT relaxed 19 structures: the lowest of those and some sites picked for their strain or bonding, and at other charges its own lowest and some with a bond opened. The perfect crystal was searched likewise, with 9 in DFT.", "known_errors": "This kind of calculation missed its small check against measurements. In Si, r²SCAN binds neutral O 44% and neutral B 90% more strongly than measured, and neutral Au 53% more weakly, though measurements average over sites. A weaker check of sites, mostly against images of nitride alloys, passed with 9 of 10: in eight cases in GaN, AlN and diamond (four from one experiment) r²SCAN puts the solute on the observed side of the core, as its size alone would, and in GaN it picks the dislocation that gathers more Al, but not the one that gathers more Mg. Binding energies in other hosts, and the charge levels, are unchecked. In 15 repeats, a cell with 1.8 times the atoms changed r²SCAN's binding by 0.025 eV (3%) on average, and by up to 0.08 eV (20%) for a charged dopant in GaAs. In 5, a longer line changed it by 0.016 eV (1%) on average. In 29 random cases, two searches from different seeds, one twice as wide and neither with exchanges of atoms, gave main values within 0.05 eV in 25. For a vacancy and an interstitial in SiC they differed by 0.6 and 0.7 eV (19 and 66%). In 6 cases the energy at some charge differed by over 0.1 eV, so the other charges and the levels are less sure. On 67 bindings in 14 semiconductors, r²SCAN in VASP differed by 0.024 eV (2%) on average, and at most by 0.18 eV (43%), for Cu in InP. That leaves out five in which VASP ended in another spin state, and those in which it gave no value. In 58 tests of r²SCAN, PBEsol and RPBE on small cells, these settings gave forces within 0.5% of those at 600 eV with the default cores.", "charge": {"at_the_core": 0, "in_the_perfect_crystal": 0}, "binding_energy_eV": {"r²SCAN": 2.34, "HSE06": 2.34, "dielectric-dependent r²SCAN hybrid": 2.4}, "agreement": "All find attraction. They span 0.06 eV, or 3% of their mean size.", "by_charge": {"+2": {"r²SCAN at the core": "5 Si at 2.19–2.57 Å, 0.0 μB", "r²SCAN in the perfect crystal": "4 Si at 2.16–2.23 Å, 0.0 μB, and metastable, as freeing carriers to a band gains 0.18 eV"}, "+1": {"r²SCAN at the core": "not calculated", "r²SCAN in the perfect crystal": "4 Si at 2.15–2.20 Å, 1.0 μB"}, "0": {"r²SCAN at the core": "4 Si at 2.19–2.25 Å, 0.0 μB", "r²SCAN in the perfect crystal": "4 Si at 2.15 Å, 0.0 μB", "binding_eV": {"r²SCAN": 2.34, "HSE06": 2.34}}, "−2": {"r²SCAN at the core": "leaves electrons in a band", "r²SCAN in the perfect crystal": "leaves electrons in a band"}}, "charge_levels": {"about": "Transitions between the charges that count, in eV above the perfect crystal's valence edge, so with no shallow, hydrogen-like ones. HSE06 has only the charges that r²SCAN makes stable in or near its gap, at the core or in the crystal. The core's are given only within the window in which the clean core stays neutral, as judged by the clean array's bands and by opening a bond to trap two carriers.", "r²SCAN": {"crystal's_gap": 1.72, "in_the_perfect_crystal": {"+1/0": 0.12}, "window": [0.52, 1.72], "at_the_core": {"+2/0": 0.74}, "binding_eV_with_the_Fermi_level_at_the_window's_ends": [2.78, 2.34]}, "HSE06": {"crystal's_gap": 2.23, "in_the_perfect_crystal": {"+1/0": 0.32}, "window": [0.64, 2.23], "at_the_core": {"+2/0": 1.06}, "binding_eV_with_the_Fermi_level_at_the_window's_ends": [3.18, 2.34]}}, "by_place": {"about": "r²SCAN's binding at each unlike place that it relaxed, with the charge 0 there and in the perfect crystal. It leaves out 2 where the defect didn't hold that charge or the other dislocation changed, which may be lower.", "columns": ["x from the core's middle (Å)", "y", "the clean site's volume (% over the crystal's)", "nearest atoms", "binding (eV)"], "rows": [[-2.0, -2.3, 11.9, "4 Si at 2.19–2.25 Å", 2.34], [0.7, -2.4, 7.6, "4 Si at 2.16–2.24 Å", 1.86], [-0.3, 0.1, 2.5, "5 Si at 2.19–2.52 Å", 1.22], [-0.3, 0.1, 0.9, "5 Si at 2.19–2.50 Å", 1.06], [-8.4, -7.6, 0.3, "4 Si at 2.15 Å", 0.07, "between the dislocations"], [2.3, 2.6, -4.4, "4 Si at 2.12–2.14 Å", -0.72]]}, "structures_in_r²SCAN": {"about": "Of the main states. Atoms are given in Å from the guest, with z along the line, and at the core y normal to {111}. The crystal's nearest neighbours are 1.89 Å apart. A Löwdin charge depends on its basis, and suits only a comparison of the two places.", "clean_core": {"period_ang": 6.16, "in_6.16_ang_of_line": {"rings_of_3_4_5_or_7_atoms": {"5": 4, "7": 8}, "atoms_without_their_four_usual_neighbours": {"Si bonded to 3 C and 1 Si": 4}}, "shortest_and_longest_bonds_ang": {"Si–C": [1.84, 2.04], "Si–Si": [2.34, 2.34]}, "least_and_greatest_bond_angle_deg": [94, 134]}, "at_the_core": {"ang_from_the_core's_middle": 3.1, "side": "away from the extra half-plane (stretched)", "clean_site's_Voronoi_volume_percent_over_the_crystal's": 11.9, "clean_site's_neighbours": {"Si": 4}, "electron's_potential_energy_at_the_clean_site_over_the_far_atoms'_eV": -0.61, "nearest_atoms": "4 Si at 2.19–2.25 Å", "ang_off_its_site": 0.11, "host_atoms_that_moved_over_0.3_bonds": 0, "Lowdin_charge_e": -0.23, "moment_added_to_the_cell_muB": 0.0, "atoms": ["Si 0.00 0.00 0.00", "Si -1.26 0.51 -1.72", "Si -1.29 0.52 1.71", "Si 2.17 0.58 -0.09", "Si -0.06 -2.25 -0.01", "C -0.21 -0.21 3.13", "Si -0.73 3.06 0.11", "C -0.21 -0.22 -3.16", "C 2.77 -0.14 1.55", "C -1.46 2.39 -1.53", "C 2.78 -0.13 -1.69", "C 0.85 -2.77 1.56", "C 0.85 -2.76 -1.59", "C -1.61 2.38 1.63", "C -1.91 -2.77 -0.01", "C -2.99 -0.24 1.55", "C -2.98 -0.23 -1.58"]}, "in_the_perfect_crystal": {"nearest_atoms": "4 Si at 2.15 Å", "ang_off_its_site": 0.0, "host_atoms_that_moved_over_0.3_bonds": 0, "Lowdin_charge_e": -0.18, "moment_added_to_the_cell_muB": 0.0, "relaxation_volume_from_the_cell's_pressure_ang3": 15.8, "atoms": ["Si 0.00 0.00 0.00", "Si -1.02 0.72 1.75", "Si -1.02 0.72 -1.75", "Si 2.03 0.72 0.00", "Si 0.00 -2.15 0.00", "C 0.00 0.00 -3.15", "C 0.00 0.00 3.15", "C 2.74 0.00 1.58", "C 2.74 0.00 -1.58", "C 0.91 -2.58 1.58", "C 0.91 -2.58 -1.58", "C 1.83 2.58 0.00", "C -1.83 -2.58 0.00", "C -0.92 2.59 1.58", "C -2.74 0.00 1.58", "C -0.92 2.59 -1.58", "C -2.74 0.00 -1.58"]}}, "run_times": ["r²SCAN relaxation of the host alone in the dipole's cell, with a search for lower electronic states, in our DFT code (576 atoms): 19 s on one H100.", "a search of a defect's sites and shapes, with the learned potential PET-MAD, 2 runs (576 atoms): 303 to 415 s each on 16 vCPUs (AMD EPYC).", "r²SCAN relaxation of the defect in the dipole's cell, with a search for lower electronic states, in our DFT code, 19 runs (576 atoms): 17 to 35 s each on one H100.", "relaxations with a learned potential, and not DFT, 7 runs (576 atoms): 6 to 15 s each on one shared H100.", "r²SCAN relaxation of the host after the guest has left, in the dipole's cell, with a search for lower electronic states, in our DFT code (576 atoms): 27 s on one H100.", "HSE06 single point of the defect in the dipole's cell, with a search for lower electronic states, in our DFT code, 2 runs (576 atoms): 29 s each on one H100.", "HSE06 single point of the host alone in the dipole's cell, with a search for lower electronic states, in our DFT code (576 atoms): 29 s on one H100.", "r²SCAN relaxation of carriers that the clean core traps, in the dipole's cell, with a search for lower electronic states, in our DFT code, 2 runs (576 atoms): 20 to 21 s each on one H100.", "HSE06 single point of carriers that the clean core traps, in the dipole's cell, with a search for lower electronic states, in our DFT code (576 atoms): 29 s on one H100.", "dielectric-dependent r²SCAN hybrid single point of the defect in the dipole's cell, with a search for lower electronic states, in our DFT code (576 atoms): 39 s on one H100.", "dielectric-dependent r²SCAN hybrid single point of the host alone in the dipole's cell, with a search for lower electronic states, in our DFT code (576 atoms): 43 s on one H100.", "r²SCAN relaxation of the host alone in the perfect supercell, with a search for lower electronic states, in our DFT code (576 atoms): 245 s on 16 vCPUs (AMD EPYC).", "r²SCAN relaxation of the defect in the perfect supercell, with a search for lower electronic states, in our DFT code, 9 runs (576 atoms): 249 to 1,307 s each on 16 vCPUs (AMD EPYC).", "HSE06 single point of the defect in the perfect supercell, with a search for lower electronic states, in our DFT code, 2 runs (576 atoms): 39 to 80 s each on one H200.", "HSE06 single point of the host alone in the perfect supercell, with a search for lower electronic states, in our DFT code (576 atoms): 29 s on one H200.", "HSE06 single point of the defect in the perfect supercell, with a search for lower electronic states, in our DFT code (576 atoms): 31 s on one H100.", "dielectric-dependent r²SCAN hybrid single point of the defect in the perfect supercell, with a search for lower electronic states, in our DFT code (576 atoms): 42 s on one H100.", "dielectric-dependent r²SCAN hybrid single point of the host alone in the perfect supercell, with a search for lower electronic states, in our DFT code (576 atoms): 36 s on one H200."]}